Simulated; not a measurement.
{"formula": "BaCu8Mg2V6O26", "space_group": "Pm", "property": "Bader charges", "method": {"name": "r²SCAN+U (U = 3 eV on Cu and 1 eV on V), with Bader's analysis of the density", "program": "our DFT code", "known_error": "In our tests on over 100 crystals, our DFT code's and VASP's mean charges of an element differed by 0.01 e in the median, and by about 0.3 e at most, in perchlorates, where our DFT code's match a calculation with all the electrons."}, "notes": ["Sites are numbered by element in the order of the structure's list, and are given only where an element's atoms differ by 0.05 e or more.", "A Bader charge is not an oxidation state: in a salt it's usually smaller, and in an alloy it also counts how the atoms share the space.", "Our own script averages the atoms' charges, and gives any maximum of the density on a bond between two like atoms of a non-metal or metalloid to those atoms.", "The remaining notes are on the crystal's structure and ground state.", "In our tests on ten oxides and oxychlorides of divalent Cu, the gap in r²SCAN with a U missed measured ones by 0.4 eV on average, and was from 1.0 too narrow to 0.4 too wide.", "r²SCAN+U can choose the wrong magnetic order, or give one to a crystal that really has none."], "values": {"mean_charges_e": {"Ba": 1.68, "Cu": 1.27, "Mg": 1.77, "V": 2.28, "O": -1.12}, "charges_of_unlike_sites_e": {"Cu1": 1.27, "Cu2": 1.24, "Cu3": 1.24, "Cu4": 1.3, "Cu5": 1.27, "Cu6": 1.27, "O1": -1.12, "O2": -1.12, "O3": -1.12, "O4": -1.04, "O5": -1.26, "O6": -1.04, "O7": -1.05, "O8": -0.99, "O9": -1.05, "O10": -1.27, "O11": -1.03, "O12": -1.11, "O13": -1.1, "O14": -1.1, "O15": -1.12, "O16": -1.14, "O17": -1.18, "O18": -1.16, "O19": -1.13, "O20": -1.07}, "mean_basin_volumes_Å3": {"Ba": 23.9, "Cu": 9.7, "Mg": 4.8, "V": 7.4, "O": 14.1}}, "structure": {"cell": {"a": 8.326, "b": 5.989, "c": 10.737, "beta": 98.27}, "sites": [["Ba", "1a", -0.0029, 0, -0.0008], ["Cu", "1a", 0.0947, 0, 0.6921], ["Cu", "1a", 0.343, 0, 0.5286], ["Cu", "1b", 0.6319, 0.5, 0.6461], ["Cu", "1b", 0.8787, 0.5, 0.4734], ["Cu", "2c", 0.3797, 0.2477, 0.8203], ["Cu", "2c", 0.5933, 0.2532, 0.3554], ["Mg", "1a", 0.2946, 0, 0.2393], ["Mg", "1b", 0.6806, 0.5, 0.9526], ["V", "1a", 0.6096, 0, 0.0834], ["V", "1a", 0.6677, 0, 0.7131], ["V", "1a", 0.9584, 0, 0.3751], ["V", "1b", 0.0138, 0.5, 0.7982], ["V", "1b", 0.3037, 0.5, 0.4624], ["V", "1b", 0.35, 0.5, 0.0919], ["O", "1a", 0.057, 0, 0.2503], ["O", "1a", 0.1046, 0, 0.5099], ["O", "1a", 0.329, 0, 0.707], ["O", "1a", 0.4475, 0, 0.972], ["O", "1a", 0.5424, 0, 0.242], ["O", "1a", 0.578, 0, 0.5601], ["O", "1a", 0.8691, 0, 0.7166], ["O", "1b", 0.1074, 0.5, 0.4704], ["O", "1b", 0.398, 0.5, 0.6156], ["O", "1b", 0.4278, 0.5, 0.935], ["O", "1b", 0.5139, 0.5, 0.2006], ["O", "1b", 0.645, 0.5, 0.4679], ["O", "1b", 0.8717, 0.5, 0.6637], ["O", "1b", 0.9128, 0.5, 0.9208], ["O", "2c", 0.1378, 0.2665, 0.8134], ["O", "2c", 0.245, 0.2638, 0.1111], ["O", "2c", 0.3557, 0.2498, 0.3886], ["O", "2c", 0.6173, 0.2482, 0.7878], ["O", "2c", 0.7249, 0.2223, 0.0595], ["O", "2c", 0.8308, 0.2248, 0.3683]], "relaxed_in": "r²SCAN+U (U = 3 eV on Cu and 1 eV on V)", "starting_structure": "a calculated one from the Materials Project"}, "ground_state": {"method": "r²SCAN+U", "program": "our DFT code", "energy_above_hull_meV_per_atom": 14, "magnetic_order": "ferrimagnetic"}, "notes_on_the_results": {"notes": ["The remaining notes are on the crystal's structure and ground state.", "Its opposed Cu moments are equal, as in an antiferromagnet, and it counts as ferrimagnetic only because no symmetry relates their sites."]}, "run_times": {"this_property": ["Our DFT code, r²SCAN+U single point with Bader charges (43 atoms, 80 k-points, spin-polarised): 2.0 min on 16 vCPUs (AMD EPYC)."]}}